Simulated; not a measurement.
{"material": "amorphous As₃₂Si₂₅Te₄₃", "nominal_atomic_percent": {"As": 32.0, "Si": 25.0, "Te": 43.0}, "how_its_cells_were_made": "A learned potential (a NEP) cooled 6 melts of about 100 atoms (starting temperature 1200 K) at 0.7 K/ps, under 0.3 GPa, and another, PET-MAD, annealed them. VASP, in r²SCAN+rVV10 without spin, then relaxed each glass's atoms and volume at 0 K. The melts were cooled under a load, which was chosen to bring six trial glasses near their measured densities. So fast a quench leaves more disorder than a real glass has, and the composition may really crystallise or unmix.", "cell": "Number 6 of 6. One cell's values scatter about the glass's.", "atoms_in_the_cell": {"As": 32, "Si": 25, "Te": 43}, "structure": {"method": "A learned potential's quench, last relaxed in r²SCAN+rVV10 by our DFT code.", "cubic_cell_side_angstrom": 14.673, "positions_angstrom": {"As": [[1.98, 3.01, 14.61], [13.71, 2.82, 12.84], [12.87, 0.53, 12.22], [4.77, 1.09, 1.49], [6.18, 4.79, 2.21], [5.61, 4.66, 14.43], [3.52, 6.24, 2.17], [11.28, 3.2, 7.67], [14.63, 10.63, 10.5], [11.32, 0.78, 8.11], [5.0, 8.23, 10.58], [0.94, 11.33, 8.34], [3.87, 6.49, 14.43], [8.66, 9.38, 10.68], [5.24, 12.66, 13.98], [3.43, 11.23, 10.74], [3.84, 2.74, 5.27], [8.95, 0.14, 7.76], [11.47, 0.52, 14.27], [1.63, 2.56, 10.77], [6.23, 6.26, 11.31], [7.08, 12.43, 12.29], [5.43, 8.98, 12.9], [13.6, 0.46, 2.82], [5.68, 8.6, 3.78], [14.1, 13.32, 8.3], [8.71, 5.99, 8.58], [4.44, 3.04, 2.98], [1.88, 7.69, 3.31], [0.48, 3.96, 3.16], [1.92, 12.25, 1.19], [10.24, 3.31, 11.36]], "Si": [[3.06, 7.5, 5.44], [2.08, 5.16, 13.62], [0.57, 5.97, 4.4], [7.12, 1.18, 1.07], [12.49, 9.67, 10.13], [5.75, 10.13, 5.63], [3.38, 14.39, 8.59], [1.65, 2.37, 4.51], [7.24, 11.98, 2.76], [9.47, 3.76, 9.12], [2.49, 4.11, 1.99], [13.2, 13.97, 0.75], [13.92, 13.27, 4.26], [13.92, 7.48, 12.21], [4.31, 2.62, 14.36], [12.32, 6.17, 11.13], [8.46, 7.01, 10.77], [0.33, 14.06, 6.23], [12.55, 3.87, 11.09], [3.97, 10.87, 13.02], [12.63, 11.84, 7.21], [7.96, 8.31, 3.19], [7.51, 10.11, 12.63], [5.73, 11.78, 10.38], [6.61, 9.71, 9.55]], "Te": [[12.88, 6.58, 5.02], [8.26, 3.13, 2.19], [14.17, 9.94, 6.58], [10.9, 11.29, 8.98], [2.02, 10.03, 14.41], [9.06, 6.57, 4.64], [5.79, 13.59, 8.63], [5.02, 1.36, 12.28], [6.18, 5.19, 8.93], [1.44, 6.1, 6.78], [5.32, 6.4, 5.21], [9.09, 9.89, 14.55], [10.11, 6.12, 12.51], [14.56, 6.28, 14.35], [1.54, 0.51, 2.72], [8.53, 13.8, 1.6], [1.09, 8.24, 10.65], [10.7, 12.3, 13.3], [0.6, 13.69, 14.03], [10.25, 3.11, 5.3], [14.46, 1.83, 6.09], [7.56, 1.81, 13.3], [12.04, 7.4, 8.96], [2.51, 5.02, 11.13], [12.15, 11.69, 0.97], [5.5, 10.87, 1.27], [0.25, 11.24, 3.04], [3.15, 2.25, 8.59], [7.62, 9.62, 7.25], [2.27, 13.59, 10.7], [7.53, 2.18, 8.79], [9.14, 10.47, 3.57], [3.46, 9.7, 6.63], [7.98, 7.39, 0.85], [12.24, 3.09, 0.27], [6.02, 12.59, 4.88], [11.58, 12.86, 5.17], [8.62, 0.82, 5.3], [11.13, 6.18, 2.85], [2.79, 13.59, 6.26], [10.65, 0.69, 10.68], [14.11, 2.99, 9.3], [12.37, 9.43, 12.68]]}}, "density": {"method": "The volume that VASP's r²SCAN+rVV10 gave after the learned potential's quench.", "known_error": "It was about 4% under the measured density in 32 chalcogenide glasses and films.", "g_per_cm3": 4.51}, "thermal_conductivity": {"method": "Calculated by the harmonic theory of Allen and Feldman, in r²SCAN+rVV10 without spin, by our plane-wave PAW DFT code. That relaxed the cell's atoms again at its volume, to 0.003 eV/Å, and found its force constants by perturbation theory, at 300 eV and Γ. They were interpolated to 4×4×4 wavevectors, with the long-ranged forces of the Born charges. A mode's diffusivity sums its couplings to the others by the heat flux, and we gave that sum's delta function a Gaussian's standard deviation of 0.42 meV, which is four spacings of the lower half of the modes. The modes have Bose–Einstein statistics, and the structure is frozen at every temperature. Anharmonicity, the long free paths of sound waves, any electrons' heat and a film's interfaces are left out.", "known_error": "It usually reads low, and it failed its check on changes. For about 35 chalcogenide glasses and films at room temperature, it gave a median of about 0.75 of the measured value, and 0.6 to 1.15 for eight in ten. Most bulk selenides read about 0.7, as did Ge₂Sb₂Te₅, the best-measured film, while one laboratory's films and two Te-rich glasses mostly read high. It followed the changes among bulk Ge–Ga–Se glasses, but among like tellurides it did worse than assuming none. Other temperatures are unchecked, and many such glasses soften or crystallise below 600 K.", "at_300_k_w_per_m_k": 0.117, "along_x_y_and_z_at_300_k_w_per_m_k": [0.105, 0.126, 0.12], "by_temperature_w_per_m_k": {"100 K": 0.105, "150 K": 0.111, "200 K": 0.114, "250 K": 0.116, "300 K": 0.117, "400 K": 0.118, "500 K": 0.119, "600 K": 0.119}}, "dielectric_response": {"method": "Perturbation theory in r²SCAN+rVV10 by our DFT code, on one shifted k-point, with the ions' part from the harmonic modes at Γ. One soft mode can dominate that part in a cell.", "known_error": "These weren't checked against measurements, and defect levels in a quenched cell's gap can inflate them. In 99 chalcogenide cells the electronic constant was a median 6% above that of a method in VASP, and the static one 9%. In this cell, the program warned that the k-points may be too few for this response.", "electronic_dielectric_constant": 10.4, "static_dielectric_constant": 14.9, "mean_born_charges_e": {"As": -0.04, "Si": 1.57, "Te": -0.88}}, "run_times": ["r²SCAN+rVV10 relaxation, perturbation theory with a field and Allen–Feldman sums in our DFT code (100 atoms): 892 s on 16 vCPUs (AMD EPYC)."]}